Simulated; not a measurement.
{"formula": "MgC2", "space_group": "P4_2/mnm", "property": "relaxed structure and formation energy", "method": {"name": "r²SCAN", "program": "dft", "known_error": "On alloys and other crystals with few anions or none in our tests, it missed measured formation enthalpies by 0.05 eV per atom and volumes by 1.5% on average. Its competing phases and elements may have used one too. Put on one zero, their energies agreed within 0.13 meV per atom in nine of ten, but about one magnetic run in fifty ended in another state."}, "notes": ["A learned potential took the relaxation's first steps, and DFT finished it. No distortion of lower symmetry was looked for, except any that an order of spins or orbitals brings, so the crystal may be unstable against one.", "The hull is built from a list of measured and predicted phases of these elements, in the same method. Most of those were relaxed by a learned potential and then loosely by DFT, which in a few left the potential's cell as it was.", "The formation energy is relative to hcp Mg and graphite.", "Our list of phases has no other structure of this formula, so none was compared.", "The gap in r²SCAN is typically 20 to 30% too narrow, by our tests."], "values": {"formation_energy_eV_per_atom": 0.31, "energy_above_hull_meV_per_atom": 310, "cohesive_energy_eV_per_atom": 5.34, "band_gap_eV": 2.9, "gap_is_direct": false, "least_direct_gap_eV": 3.26, "density_g_per_cm3": 2.1, "volume_Å3_per_atom": 12.74, "magnetic_order": "none", "dimensions_of_bonding": 3, "is_polar": false, "nearest_neighbours_Å": {"C–C": 1.25, "Mg–C": 2.16}, "neighbours": {"Mg": "10 C (2 at 2.16, 4 at 2.54 and 4 at 2.85 Å, the nearest two 180° apart) [2 more C at 3.41 Å]", "C": "1 C at 1.25 Å and 5 Mg (1 at 2.16, 2 at 2.54 and 2 at 2.85 Å)"}, "shortest_distances_of_other_pairs_Å": {"Mg–Mg": 3.72}, "lowest_mixture_of_other_formulas": [{"formula": "C", "share_of_atoms": 0.667}, {"formula": "Mg", "share_of_atoms": 0.333}], "energy_above_that_mixture_meV_per_atom": 310}, "measured": ["Measured: density 2.07 g/cm³ (tetragonal).", "Measured: density 2.1 g/cm³ (tetragonal).", "Measured: density 2.073 g/cm³ (X-ray).", "Measured: formation enthalpy 21 kcal/mol (298 K).", "Measured: formation enthalpy 21 kcal/mol, or 0.304 eV/atom (298 K)."], "structure": {"cell": {"a": 3.936, "c": 4.935}, "sites": [["Mg", "2a", 0, 0, 0], ["C", "4f", 0.3882, 0.3882, 0]], "relaxed_in": "r²SCAN", "before_relaxation": {"source": "a calculated one from the Materials Project", "space_group": "P4_2/mnm", "cell": {"a": 3.951, "c": 4.987}, "sites": [["Mg", "2a", 0, 0, 0], ["C", "4f", 0.3877, 0.3877, 0]]}}, "notes_on_the_results": {"notes": ["Through its 10 C, Mg shares faces with 8 Mg, and edges with 8 Mg.", "The relaxed crystal is itself among the listed phases, one from the Materials Project, and the Materials Project or the COD lists a sample in its space group.", "No moments survive from a start with parallel spins.", "The band gap is indirect, from A to Γ. The least direct gap lies at Γ."]}, "run_times": {"relaxation_and_ground_state": ["r²SCAN single point, 2 runs (6 atoms): 4 s (108 k-points, spin-polarised) and 5 s (490 k-points) on 4 vCPUs (AMD EPYC).", "r²SCAN relaxation (6 atoms, 108 k-points, 7 steps): 5 s on 4 vCPUs (AMD EPYC).", "r²SCAN single point with band energies, 3 runs (6 atoms, 108 k-points): from 4 s (bands at 20 k-points) to 6 s (bands at 88 k-points) on 4 vCPUs (AMD EPYC), summing to 14 s.", "Together these used 1.9 vCPU-minutes."]}}